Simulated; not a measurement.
{"formula": "PuSI", "space_group": "Pmmn", "property": "Bader charges", "method": {"name": "r²SCAN+rVV10, with Bader's analysis of the density", "program": "our DFT code", "known_error": "In our tests on over 100 crystals, our DFT code's and VASP's mean charges of an element differed by 0.01 e in the median, and by about 0.3 e at most, in perchlorates, where our DFT code's match a calculation with all the electrons."}, "notes": ["A Bader charge is not an oxidation state: in a salt it's usually smaller, and in an alloy it also counts how the atoms share the space.", "Our own script averages the atoms' charges, and gives any maximum of the density on a bond between two like atoms of a non-metal or metalloid to those atoms.", "The values leave out spin–orbit coupling.", "The remaining notes are on the crystal's structure and ground state.", "A partly filled 5f shell has several states in r²SCAN, and a calculation can end in one that is up to 0.1 eV per atom above the lowest, with another gap and another ranking of the magnetic orders.", "r²SCAN puts the filled 5f levels of plutonium too high and the empty ones too low, so the real gap may be much wider than r²SCAN's.", "The ground state's two gaps alone don't show whether spin–orbit coupling has inverted the bands.", "r²SCAN+rVV10 can choose the wrong magnetic order, or give one to a crystal that really has none."], "caution": "The crystal's structure or ground state is in some doubt; see the notes after the results.", "values": {"mean_charges_e": {"Pu": 1.81, "S": -1.22, "I": -0.6}, "mean_basin_volumes_Å3": {"Pu": 21.6, "S": 31.8, "I": 53.5}}, "structure": {"origin_choice": 2, "cell": {"a": 4.401, "b": 5.417, "c": 9.02}, "sites": [["Pu", "2a", 0.25, 0.25, 0.1259], ["S", "2b", 0.25, 0.75, 0.0664], ["I", "2b", 0.25, 0.75, 0.6307]], "relaxed_in": "r²SCAN+rVV10", "starting_structure": "a calculated one, made by putting other elements into a structure from the Materials Project or the Crystallography Open Database and relaxing it with the learned potential PET-OMat"}, "ground_state": {"method": "r²SCAN+rVV10", "program": "our DFT code", "energy_above_hull_meV_per_atom": 42, "magnetic_order": "ferromagnetic", "kind_of_order_is_decided_in_this_method": false}, "notes_on_the_results": {"notes": ["The remaining notes are on the crystal's structure and ground state.", "The ground state's moments on plutonium are the spins alone, without the orbital moments that spin–orbit coupling brings. The real moments on plutonium, and their order, may be quite different, or they may vanish.", "The magnetic order is undecided, since the lowest states are too close to rank with confidence."]}, "run_times": {"this_property": ["Our DFT code, r²SCAN+rVV10 single point with Bader charges (6 atoms, 192 k-points, spin-polarised): 2.0 min on 4 vCPUs (Intel Xeon)."]}}